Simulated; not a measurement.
{"formula": "CaGaP", "space_group": "Pnma", "property": "band gap", "method": {"name": "HSE06, without phonons or spin–orbit coupling", "program": "dft", "known_error": "In our tests HSE06 closed several narrow gaps, of up to 0.3 eV, and an optical one of 0.75 eV. A zero can also be false where the real crystal has a lower symmetry."}, "values": {"band_gap_eV": 0.0}, "structure": {"cell": {"a": 7.019, "b": 4.401, "c": 8.442}, "sites": [["Ca", "4c", 0.1274, 0.25, 0.1648], ["Ga", "4c", 0.4892, 0.25, 0.9257], ["P", "4c", 0.1574, 0.25, 0.8235]], "relaxed_in": "r²SCAN", "starting_structure": "a calculated one from the Alexandria database"}, "ground_state": {"method": "r²SCAN", "program": "dft", "energy_above_hull_meV_per_atom": 12, "band_gap_eV": 0.0, "magnetic_order": "none"}, "notes_on_the_results": {"notes": ["The valence and conduction bands overlap, by at least 0.14 eV."]}, "run_times": {"this_property": ["HSE06 single point with band energies (12 atoms, 72 k-points, bands at 10 k-points): 3.7 min on 16 vCPUs (AMD EPYC)."]}}